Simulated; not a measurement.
{"formula": "CaB6", "space_group": "Pm-3m", "property": "relaxed structure and ground state", "method": {"name": "PBE", "program": "dft", "in_general": "The crystal is relaxed with density functional theory in a plane-wave PAW code, using PBE, a GGA functional, with spin. DFT starts from a learned potential's guess (PET-MAD or PET-OMat) where that lies near the starting structure, and from the starting structure too where the guess goes far. A few collinear magnetic orders are tried wherever a moment survives, and the relaxation keeps the starting symmetry unless such an order lowers it. All this is at 0 K, for perfectly ordered crystals, without zero-point energy, spin–orbit coupling, a Hubbard U or long-range dispersion forces."}, "structure": {"cell": {"a": 4.147}, "sites": [["Ca", "1a", 0, 0, 0], ["B", "6f", 0.2017, 0.5, 0.5]], "relaxed_in": "PBE", "starting_structure": "a measured one from the Crystallography Open Database", "before_relaxation": {"space_group": "Pm-3m", "cell": {"a": 4.15}, "sites": [["Ca", "1a", 0, 0, 0], ["B", "6f", 0.2, 0.5, 0.5]]}}, "values": {"volume_Å3_per_atom": 10.19, "density_g_per_cm3": 2.44, "formation_energy_eV_per_atom": -0.409, "band_gap_eV": 0.0, "magnetic_order": "none"}, "measured": ["Measured at an unlisted temperature: a = 4.150 Å (Zeitschrift für Physikalische Chemie, Abteilung B: Chemie der Elementarprozesse, Aufbau der Materie 19, 314, 1932; COD 1010302). Cells that old were often given in kX units, and so may be 0.2% too short. The relaxed volume is 0.2% smaller. In the measured cell, the relaxed fractional coordinates put every atom within 0.01 Å of its measured place."], "notes_on_the_results": {"notes": ["Relaxed CaB₆: space group Pm-3m, 7 atoms in the primitive cell, 10.19 Å³ per atom, 2.44 g/cm³", "Neighbours: Ca has 24 B at 3.05 Å. B has 5 B (1 at 1.67 and 4 at 1.75 Å) and 4 Ca at 3.05 Å.", "Formation energy: −0.409 eV per atom, from fcc Ca (space group Fm-3m) and α-rhombohedral B (space group R-3m).", "Magnetism: no moments survive from a start with parallel spins.", "Band gap (PBE): none, as the valence and conduction bands overlap, by at least 0.04 eV. The density of states at the Fermi level, averaged over about 0.1 eV, is 0.02 per eV per atom."]}, "run_times": {"this_calculation": ["PBE single point, 5 runs (7 atoms): from 2 s (1,372 k-points) to 4 s (256 k-points, light settings) on 4 vCPUs, summing to 18 s.", "PBE relaxation (7 atoms, 256 k-points, 6 steps): 4 s on 4 vCPUs (Intel Xeon).", "PBE single point with band energies, 4 runs (7 atoms, 686 k-points): from 3 s (bands at 27 k-points) to 6 s (bands at 347 k-points) on 4 vCPUs (Intel Xeon), summing to 18 s.", "Together these used 2.7 vCPU-minutes."]}}